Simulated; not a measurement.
{"property": "core-level binding energies and their shifts (XPS)", "surface": "bare C54-TiSi₂(001)", "species": "Si2Cl6 (hexachlorodisilane), adsorbed whole. 3 of its Cl are each bonded to 1 Ti of the surface; 1 of its Si is bonded to 1 Si of the surface. Within the slab 1 Si–Si bond opened.", "structure_from": "r²SCAN+rVV10 in our DFT code relaxed it, after a search with a learned potential. It's the lowest structure found in which the adsorbate stays whole, but the search also met a lower product of a reaction. In that functional it lies at -2.60 eV from the clean slab and the free adsorbate.", "series": ["Core levels after adsorption of Si2Cl6 on bare silicides and aluminides, changing the compound"], "slab": "The slab was cut from the bulk crystal, with 4 atomic layers. The lowest 2 are held at the bulk's places. Here its cell has 32 Ti, 66 Si and 6 Cl in all, on 1.57 nm², which makes 0.64 of the added species per nm². This four-layer slab takes a slight (2×1) distortion, which is calculated and not a measured one. The clean face is metastable, as a rearranged form of a slab of 96 atoms lies about 1.1 eV lower in r²SCAN+rVV10.", "definition": "A binding energy is the energy that takes one electron out of that atom's core shell, with the other electrons relaxed and the nuclei held, as in the main line of an X-ray photoelectron spectrum (XPS). It counts from the Fermi level. For a shift from a gas, the clean face's work function is added. A shift is this line less the other, so that a positive one is a higher binding energy. Its initial-state part is the change in the depth of the shell's Kohn–Sham level without a hole, and its final-state part is the rest, which is negative where the hole is better screened. Satellites, multiplets and vibrations are left out.", "method": "Plane-wave PAW DFT in VASP 6.6.1, in r²SCAN, RPBE and PBEsol, all on that one structure, with a cutoff of 450 eV, real-space projectors, Gaussian smearing of 0.15 eV, a Γ-centred 3×3 mesh, and the Coulomb kernel cut off across the vacuum. The PAW files are Ti_sv, Si_GW and Cl_GW. Each energy is the difference of two self-consistent total energies, with and without the hole (ΔSCF). The hole is spherical and has no spin, and the rest of the core is frozen. The runs have no spin. The electron goes to the Fermi level. Our own classical correction, for a charge and its mirror image with the calculated dipole, takes out the repulsion of the hole's periodic images. Charges are Bader's, from critic2, and count the hole's own. They're only a rough guide to a shift, since a hole makes its atom's basin swell, and the border between two atoms of one element moves easily. So a species' gain of Bader electrons overstates what the hole draws from the slab, most of all where its atom is bonded to the surface. A bond here is a distance within about 0.4 Å of the sum of two covalent radii.", "scale": "The calculation gives only differences, so each functional is made to match one measured line of each element, which no shift depends on: Si 2p3/2 at 107.1 eV in SiH4 gas (our estimate from the 107.3 eV that Ozaki et al., 2016 give for Si 2p, which we take for the doublet's centre); Cl 2p3/2 at 207.39 eV in HCl gas (as given by Beach, 1985); Ti 2p3/2 at 453.8 eV from the Fermi level in titanium (as given by the X-Ray Data Booklet).", "known_errors": "Our lab check was on faces of metals, clean and with atoms or small molecules. r²SCAN missed 19 measured shifts of the substrate's own top atoms by 0.07 eV on average, or 20% of their mean size (RPBE by 0.06 eV and PBEsol by 0.06 eV), and by 0.1 at most, and had the right sign in 15 of the 15 of 0.2 eV or more. It missed 34 binding energies by 0.20 eV on average, or 0.05% (RPBE by 0.26 eV and PBEsol by 0.27 eV), and by 0.7 at most. In a change of those from one species or surface to another it missed by 0.29 eV, or 23% of the changes' mean size. That met our own marks. It had no case like this one, with such a species on this sort of substrate, so these values' errors may be larger. The scale of Ti is set in a metallic crystal, and carries over to other materials less well. On such scales r²SCAN's binding energies of gases were off from measurements by -0.1 to +0.1 eV for Sn, -1.2 to -0.3 eV for Ti, -1.1 to -0.3 eV for Cr, +0.3 to +0.4 eV for Fe and +0.2 to +0.9 eV for Co (at most 0.3%), and no other element was tested. A distance between such a line and another element's has that error too, and shifts between like compounds should be surer. On the molecules by which we chose the PAW files, r²SCAN's shifts differed on average from those of all-electron PySCF, whose whole core relaxes, by 0.18 eV for Si (7%; 6 molecules; 0.11 eV in the final-state part alone), 0.09 eV for Cl (3%; 7 molecules; 0.03 eV in the final-state part alone) and 0.09 eV for Ti (3%; 3 molecules; 0.10 eV in the final-state part alone). In tests on Al, Cu or Ru, a line moved by 0.02 eV on average and 0.07 at most with the holes twice as far apart, at the same coverage (6 holes, in PBEsol); by 0.01 eV on average and 0.02 at most with a finer k-mesh (6 holes, in PBEsol); by 0.04 eV on average and 0.14 at most with a cutoff of 600 eV and exact projectors (6 holes, in r²SCAN). At the top of a tall species the holes' distance moved one by 0.11 eV. No thicker slab of a metal was tested. No shift of a surface species from a free molecule was checked against measurements, and such a one also has the error of the face's vacuum level. The lines are for this coverage, and include the field of the species in the other cells. In three PBEsol tests outside metals, a quarter of the coverage moved a line by 0.14 to 0.37 eV, or 14 to 27% of the species' change to the vacuum level. A line also depends on its structure: bonds 0.02 Å shorter moved one molecule's Hf 4f by 0.22 eV.", "doubts_on_the_structure": ["It counts as whole, but has 2 Si–Cl bonds stretched by over 18%, and so has gone part of the way to a reaction."], "substrate": {"about": "Its own lines are of a hole in a supercell of 108 atoms of the bulk crystal, at the slab's calculated lattice. The scales' crystals have lattices of their own, so even a pure metal's line can differ a little from the one that sets its scale.", "binding_energy_eV": {"Ti 2p3/2": {"r²SCAN": 453.35, "RPBE": 453.39, "PBEsol": 453.36}, "Si 2p3/2": {"r²SCAN": 98.97, "RPBE": 99.08, "PBEsol": 99.16}}, "clean_face's_work_function_eV": {"r²SCAN": 3.76, "RPBE": 3.66, "PBEsol": 3.84}, "work_function_with_the_species_in_r²SCAN_eV": 4.48}, "lines": [{"line": "Si 2p3/2", "atom": "Si1", "which_is": "Si in Si2Cl6, bonded to 3 Cl and Si, and to Si of the surface", "atoms_like_it_with_itself": 1, "bond_lengths_ang": {"Cl": [2.09, 2.43, 2.45], "Si": [2.44], "surface Si": [2.39]}, "height_over_the_clean_face's_outermost_heavy_atom_ang": 2.4, "binding_energy_eV": {"r²SCAN": 101.31, "RPBE": 101.24, "PBEsol": 101.27}, "shifts": [{"from": "the substrate's own line", "eV": {"r²SCAN": 2.34, "RPBE": 2.16, "PBEsol": 2.11}, "initial-state_part_in_r²SCAN_eV": 2.04, "final-state_part_in_r²SCAN_eV": 0.3}, {"from": "free Si2Cl6's Si bonded to 3 Cl and Si", "eV": {"r²SCAN": -4.11, "RPBE": -4.05, "PBEsol": -3.94}, "initial-state_part_in_r²SCAN_eV": -1.33, "final-state_part_in_r²SCAN_eV": -2.78}], "in_r²SCAN": {"bader_charge_without_and_with_the_hole_e": [1.19, 0.39], "species'_gain_of_bader_electrons_with_the_hole": 1.01, "correction_for_the_hole's_images_already_included_eV": 0.0}}, {"line": "Cl 2p3/2", "atom": "Cl2", "which_is": "Cl in Si2Cl6, bonded to Si, and to Ti of the surface", "atoms_like_it_with_itself": 2, "bond_lengths_ang": {"Si": [2.45], "surface Ti": [2.42]}, "height_over_the_clean_face's_outermost_heavy_atom_ang": 2.3, "binding_energy_eV": {"r²SCAN": 198.9, "RPBE": 198.87, "PBEsol": 198.92}, "shifts": [{"from": "free Si2Cl6's Cl bonded to Si", "eV": {"r²SCAN": -3.8, "RPBE": -3.8, "PBEsol": -3.65}, "initial-state_part_in_r²SCAN_eV": -1.07, "final-state_part_in_r²SCAN_eV": -2.73}], "in_r²SCAN": {"bader_charge_without_and_with_the_hole_e": [-0.68, -0.07], "species'_gain_of_bader_electrons_with_the_hole": 0.59, "range_of_the_like_atoms'_initial-state_shifts_from_this_one_eV": [0.0, 0.1], "correction_for_the_hole's_images_already_included_eV": -0.01}}, {"line": "Cl 2p3/2", "atom": "Cl3", "which_is": "Cl in Si2Cl6, bonded to Si, and to Ti of the surface", "atoms_like_it_with_itself": 1, "bond_lengths_ang": {"Si": [2.17], "surface Ti": [2.64]}, "height_over_the_clean_face's_outermost_heavy_atom_ang": 2.6, "binding_energy_eV": {"r²SCAN": 199.97, "RPBE": 199.86, "PBEsol": 199.88}, "shifts": [{"from": "free Si2Cl6's Cl bonded to Si", "eV": {"r²SCAN": -2.73, "RPBE": -2.81, "PBEsol": -2.7}, "initial-state_part_in_r²SCAN_eV": -0.24, "final-state_part_in_r²SCAN_eV": -2.49}], "in_r²SCAN": {"bader_charge_without_and_with_the_hole_e": [-0.76, -0.14], "species'_gain_of_bader_electrons_with_the_hole": 0.63, "correction_for_the_hole's_images_already_included_eV": -0.01}}, {"line": "Si 2p3/2", "atom": "Si4", "which_is": "Si in Si2Cl6, bonded to 3 Cl and Si", "atoms_like_it_with_itself": 1, "bond_lengths_ang": {"Cl": [2.05, 2.05, 2.17], "Si": [2.44]}, "height_over_the_clean_face's_outermost_heavy_atom_ang": 3.3, "binding_energy_eV": {"r²SCAN": 102.27, "RPBE": 102.09, "PBEsol": 102.11}, "shifts": [{"from": "the substrate's own line", "eV": {"r²SCAN": 3.29, "RPBE": 3.01, "PBEsol": 2.96}, "initial-state_part_in_r²SCAN_eV": 2.84, "final-state_part_in_r²SCAN_eV": 0.45}, {"from": "free Si2Cl6's Si bonded to 3 Cl and Si", "eV": {"r²SCAN": -3.15, "RPBE": -3.2, "PBEsol": -3.09}, "initial-state_part_in_r²SCAN_eV": -0.53, "final-state_part_in_r²SCAN_eV": -2.62}], "in_r²SCAN": {"bader_charge_without_and_with_the_hole_e": [1.92, 1.15], "species'_gain_of_bader_electrons_with_the_hole": 0.93, "correction_for_the_hole's_images_already_included_eV": -0.01}}, {"line": "Cl 2p3/2", "atom": "Cl5", "which_is": "Cl in Si2Cl6, bonded to Si", "atoms_like_it_with_itself": 1, "bond_lengths_ang": {"Si": [2.09]}, "height_over_the_clean_face's_outermost_heavy_atom_ang": 4.0, "binding_energy_eV": {"r²SCAN": 199.12, "RPBE": 199.06, "PBEsol": 199.05}, "shifts": [{"from": "free Si2Cl6's Cl bonded to Si", "eV": {"r²SCAN": -3.58, "RPBE": -3.61, "PBEsol": -3.52}, "initial-state_part_in_r²SCAN_eV": -1.35, "final-state_part_in_r²SCAN_eV": -2.23}], "in_r²SCAN": {"bader_charge_without_and_with_the_hole_e": [-0.74, -0.07], "species'_gain_of_bader_electrons_with_the_hole": 0.71, "correction_for_the_hole's_images_already_included_eV": -0.04}}, {"line": "Cl 2p3/2", "atom": "Cl6", "which_is": "Cl in Si2Cl6, bonded to Si", "atoms_like_it_with_itself": 2, "bond_lengths_ang": {"Si": [2.05]}, "height_over_the_clean_face's_outermost_heavy_atom_ang": 5.1, "doubt": "The hole draws much of an electron from the slab, although it lies over 4 Å above the surface. That state may be weak in a spectrum, whose main line would then lie higher.", "binding_energy_eV": {"r²SCAN": 199.92, "RPBE": 199.82, "PBEsol": 199.81}, "shifts": [{"from": "free Si2Cl6's Cl bonded to Si", "eV": {"r²SCAN": -2.78, "RPBE": -2.85, "PBEsol": -2.77}, "initial-state_part_in_r²SCAN_eV": -0.99, "final-state_part_in_r²SCAN_eV": -1.79}], "in_r²SCAN": {"bader_charge_without_and_with_the_hole_e": [-0.72, -0.05], "species'_gain_of_bader_electrons_with_the_hole": 0.68, "range_of_the_like_atoms'_initial-state_shifts_from_this_one_eV": [0.0, 0.13], "correction_for_the_hole's_images_already_included_eV": -0.1}}, {"line": "Ti 2p3/2", "atom": "Ti7", "which_is": "surface Ti bonded to 8 Si, and to Cl of the species", "atoms_like_it_with_itself": 3, "bond_lengths_ang": {"Si": "2.60 to 2.84", "species Cl": [2.64]}, "height_over_the_clean_face's_outermost_heavy_atom_ang": 0.0, "binding_energy_eV": {"r²SCAN": 453.94, "RPBE": 453.93, "PBEsol": 453.9}, "shifts": [{"from": "the substrate's own line", "eV": {"r²SCAN": 0.59, "RPBE": 0.54, "PBEsol": 0.54}, "initial-state_part_in_r²SCAN_eV": 0.98, "final-state_part_in_r²SCAN_eV": -0.39}], "in_r²SCAN": {"bader_charge_without_and_with_the_hole_e": [1.28, 0.88], "range_of_the_like_atoms'_initial-state_shifts_from_this_one_eV": [-0.02, 0.06], "correction_for_the_hole's_images_already_included_eV": 0.0}}, {"line": "Si 2p3/2", "atom": "Si8", "which_is": "surface Si bonded to 2 Si and 4 Ti, and to Si of the species", "atoms_like_it_with_itself": 1, "bond_lengths_ang": {"Si": [2.59, 2.61], "Ti": [2.64, 2.73, 2.83, 2.94], "species Si": [2.39]}, "height_over_the_clean_face's_outermost_heavy_atom_ang": 0.1, "binding_energy_eV": {"r²SCAN": 99.43, "RPBE": 99.51, "PBEsol": 99.6}, "shifts": [{"from": "the substrate's own line", "eV": {"r²SCAN": 0.45, "RPBE": 0.43, "PBEsol": 0.45}, "initial-state_part_in_r²SCAN_eV": 0.54, "final-state_part_in_r²SCAN_eV": -0.09}], "in_r²SCAN": {"bader_charge_without_and_with_the_hole_e": [-0.28, -1.04], "correction_for_the_hole's_images_already_included_eV": 0.0}}], "agreement_of_the_functionals": {"shifts_whose_sign_they_agree_on": 10, "shifts_whose_sign_they_disagree_on": 0, "their_mean_span": "0.13 eV, or 5% of the shifts' mean size"}, "clean_face's_top_atoms'_binding_energies_in_r²SCAN_eV": ["Si bonded to 2 Si and 4 Ti, 0.1 Å deep: 99.04", "Ti bonded to 8 Si, 0.1 Å deep: 453.74", "Ti bonded to 10 Si, 2.2 Å deep: 453.35", "Ti bonded to 10 Si, 2.1 Å deep: 453.68", "Si bonded to 2 Si and 5 Ti, 2.2 Å deep: 99.11"], "structure": {"about": "In Å, with z along the outward normal. The atoms with lines are numbered, and the rest of the species and the slab's nearest atoms follow.", "cell_ang": [[12.547, 0.0, 0.0], [-1.763, 12.492, 0.0], [0.0, 0.0, 22.0]], "atoms": ["Si1 0.00 0.00 0.00", "Cl2 -0.61 -2.38 -0.04", "Cl3 4.13 -0.31 0.22", "Si4 2.13 -0.76 0.92", "Cl5 -1.26 0.41 1.62", "Cl6 2.22 0.15 2.76", "Ti7 4.63 -0.82 -2.32", "Si8 -0.81 0.13 -2.25", "Cl 2.35 -2.78 1.27", "Cl 1.02 2.20 0.04", "Ti 1.14 2.33 -2.35", "Ti 0.08 -2.44 -2.35", "Si -2.70 -1.63 -2.46", "Si 5.09 -2.15 -4.50", "Si 3.78 1.64 -2.51", "Si -0.34 -1.07 -4.51", "Si 4.17 0.45 -4.56", "Ti -1.19 1.52 -4.46", "Si 2.85 -2.89 -2.45", "Si 1.88 -0.35 -2.44", "Si 7.31 -1.54 -2.42", "Si 5.50 -3.50 -2.36", "Ti -3.56 0.79 -2.44", "Si 6.31 1.46 -2.44", "Si -1.80 2.91 -2.44", "Ti 6.87 -0.03 -4.48", "Si -2.98 -0.52 -4.57", "Ti 2.37 -1.60 -4.58", "Si 1.54 0.98 -4.53", "Si -1.62 -4.68 -2.49"]}, "run_times": ["the ground state of a slab in VASP, in PBEsol and then RPBE and then r²SCAN (104 atoms): 1,986 s on 16 vCPUs (AMD EPYC).", "a core hole of a slab in VASP, in PBEsol and then RPBE and then r²SCAN, 8 runs (104 atoms): 2,864 to 4,894 s each on 16 vCPUs (AMD EPYC, Intel Xeon)."]}